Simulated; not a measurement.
{"formula": "Ca3Ag5", "space_group": "P-62m", "property": "plasma frequency and Fermi velocity", "method": {"name": "r²SCAN", "program": "The DFT code and BoltzTraP2 26.3.1", "known_error": "In our tests on 28 metals, its plasma frequencies missed the measured ones by 13% in the median and were mostly too high, most of all in the magnets Fe and FeSn, at 1.7 and 2.6 times the measured."}, "notes": ["BoltzTraP2 interpolated the bands from 1430 irreducible k-points. The sums over the Fermi surface are at 300 K, without spin–orbit coupling. The plasma frequency is Drude's, unscreened. All electrons are taken to have one mean free path λ, which isn't calculated. Correlations that make electrons heavier are left out."], "structure": {"cell": {"a": 7.239, "c": 4.215}, "sites": [["Ca", "3f", 0.3727, 0, 0], ["Ag", "2d", "1/3", "2/3", 0.5], ["Ag", "3g", 0.7668, 0, 0.5]], "relaxed_in": "r²SCAN", "starting_structure": "a calculated one from the Alexandria database"}, "values": {"plasma_frequency_eV": 5.07, "rms_fermi_velocity_1e5_m_per_s": 8.08, "resistivity_times_mean_free_path_1e-16_ohm_m2": 16.2, "lowest_plasma_frequency_eV": 4.86, "highest_plasma_frequency_eV": 5.17, "resistivity_times_mean_free_path_along_best_axis_1e-16_ohm_m2": 15.2, "resistivity_times_mean_free_path_along_worst_axis_1e-16_ohm_m2": 18.4}, "ground_state": {"method": "r²SCAN", "program": "dft", "energy_above_hull_meV_per_atom": 27, "magnetic_order": "none"}, "notes_on_the_results": {"notes": ["The plasma frequency is 5.17 eV in the ab plane and 4.86 along c, with a root mean square of 5.07. On their own k-mesh, these sums have 0.36 states per eV and atom at the Fermi level.", "The resistivity times λ is 15.2 × 10⁻¹⁶ Ω m² in the ab plane and 18.4 along c, with a harmonic mean of 16.2."]}, "run_times": {"this_property": ["r²SCAN single point with band energies, 2 runs (8 atoms, 360 k-points): 25 s (bands at 48 k-points) and 36 s (bands at 108 k-points) on 4 vCPUs (AMD EPYC).", "r²SCAN single point with band energies, 8 runs (8 atoms, 360 k-points): from 16 s (bands at 320 k-points) to 24 s (bands at 715 k-points) on 16 vCPUs (AMD EPYC), summing to 2.5 min.", "BoltzTraP2, band interpolation and Boltzmann transport, 5 runs (8 atoms): from 10 s (4 bands, 48 irreducible k-points) to 24 s (6 bands, 1,430 irreducible k-points) on 4 vCPUs (AMD EPYC), summing to 78 s.", "Together these used 50 vCPU-minutes."]}}